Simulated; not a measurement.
{"formula": "KLiFeCl4", "space_group": "P2_1", "property": "Mössbauer parameters", "of": {"nucleus": "57Fe"}, "method": {"name": "r²SCAN+rVV10", "program": "dft", "known_error": ""}, "notes": ["The parameters are for atoms at rest. Velocities are for the γ ray of 14.41 keV. They are calculated without the U, on the structure and in the magnetic order that r²SCAN+U+rVV10 gave. The splitting has the sign of eQVzz, for the excited level's tabulated quadrupole moment Q of +160 mb (Stone, IAEA, INDC(NDS)-0833, 2021).", "The isomer shift is against α-iron, at room temperature, from the density at the nucleus by a straight line that is fitted to the measured shifts of 37 sites. It puts iron(III) oxides about 0.1 mm/s too high, and high-spin iron(II) salts as much too low. A negative field opposes the moment. The field isn't given as a value for a crystal with a gap, or with O, S, F, Cl or Br, since in high-spin iron(III) salts the functional gives only about 55% of the measured one, and in high-spin iron(II) salts the orbital and dipolar parts, which are left out, can cancel most of it.", "The gradients are those of the magnetic state, whose order, uneven filling of the orbitals or slight distortion can give a site a gradient or an asymmetry that the structure's symmetry forbids.", "The remaining notes are on the crystal's structure and ground state.", "In our tests on five chlorides and bromides, the gap in r²SCAN with a U was up to 1.5 eV too narrow.", "r²SCAN+U+rVV10 can choose the wrong magnetic order, or give one to a crystal that really has none.", "With a U, an order of the d orbitals can distort a crystal far more than it really does."], "caution": "The crystal's structure or ground state is in some doubt; see the notes after the results.", "values": {"sites": {"Fe": {"isomer_shift_mm_per_s": 1.03, "quadrupole_splitting_mm_per_s": 2.84, "Vzz_1e21_V_per_m2": 16.8, "asymmetry": 0.3, "Vzz_axis": "at 19° to its shortest bond (to Cl)", "contact_hyperfine_field_T": null, "spin_moment_in_atomic_sphere_μB": 3.49}}}, "structure": {"cell": {"a": 6.053, "b": 6.176, "c": 8.775, "beta": 103.57}, "sites": [["K", "2a", 0.2078, 0, 0.445], ["Li", "2a", 0.2086, 0.8681, 0.8837], ["Fe", "2a", 0.2949, 0.3617, 0.1061], ["Cl", "2a", 0.0208, 0.0271, 0.0881], ["Cl", "2a", 0.1185, 0.494, 0.3198], ["Cl", "2a", 0.4131, 0.6859, 0.7062], ["Cl", "2a", 0.4599, 0.1871, 0.8916]], "relaxed_in": "r²SCAN+U+rVV10 (U = 2.5 eV on Fe)", "starting_structure": "a calculated one from the Alexandria database"}, "ground_state": {"method": "r²SCAN+U+rVV10", "program": "dft", "energy_above_hull_meV_per_atom": 67, "magnetic_order": "antiferromagnetic"}, "notes_on_the_results": {"notes": ["At Fe the calculation gives a contact hyperfine field of −22.7 T.", "By Löwdin's projections, Fe's d orbitals hold 6.34 electrons, and dxy + dx²−y² − (dxz + dyz)/2 − dz² is +0.86, with z along the axis of Vzz. These counts move charge from anions to cations, so they compare only between sites with like neighbours, and to about 0.03 electron. A positive imbalance makes Vzz more positive, but uneven p orbitals, which aren't counted, often outweigh it.", "The remaining notes are on the crystal's structure and ground state.", "The crystal's relaxation began in space group P2_1/m with 14 atoms in the primitive cell, and didn't keep that symmetry.", "The electrons with a U may settle in several states, and this is the lowest that a search found in this cell."]}, "run_times": {"this_property": ["r²SCAN+rVV10 single point, 3 runs (14 atoms, spin-polarised): from 41 s (36 k-points) to 2.0 min (120 k-points) on 16 vCPUs (Intel Xeon), summing to 4.3 min.", "r²SCAN+rVV10 single point with electric field gradients (14 atoms, 120 k-points, spin-polarised): 74 s on 16 vCPUs (Intel Xeon).", "Together these used 89 vCPU-minutes."]}}